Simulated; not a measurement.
{"formula": "K2ZrTiO5", "space_group": "Cmc2_1", "property": "relaxed structure and formation energy", "method": {"name": "r²SCAN", "program": "dft", "known_error": "On oxides and halides in our tests, it missed measured formation enthalpies by 0.07 eV per atom and volumes by 1% on average. Its competing phases and elements may have used any of our builds. Put on one zero, their energies agreed within 0.13 meV per atom in nine of ten, but about one magnetic run in fifty ended in another state."}, "notes": ["A learned potential took the relaxation's first steps, and DFT finished it. No distortion of lower symmetry was looked for, except any that an order of spins or orbitals brings, so the crystal may be unstable against one.", "The hull is built from a list of measured and predicted phases of these elements, in the same method. Most of those were relaxed by a learned potential and then loosely by DFT, which in a few left the potential's cell as it was.", "In our tests the cohesive energies of 22 transition metals missed by 0.4 eV per atom on average, and a compound carries its elements' errors in proportion.", "A label such as K1 counts that element's sites, in the structure's order.", "Our list of phases has no other structure of this formula, so none was compared.", "In a wide-gap oxide of Ti, V, Nb, Ta, Mo or W, the gap in r²SCAN is typically 0 to 15% below the measured edge of absorption, by our tests."], "structure": {"cell": {"a": 3.311, "b": 12.78, "c": 12.997}, "sites": [["K", "4a", 0, 0.0736, 0], ["K", "4a", 0, 0.1688, 0.3819], ["Zr", "4a", 0, 0.2229, 0.6493], ["Ti", "4a", 0, 0.4809, 0.2327], ["O", "4a", 0, 0.0486, 0.6635], ["O", "4a", 0, 0.2754, 0.0473], ["O", "4a", 0, 0.3181, 0.2477], ["O", "4a", 0, 0.3757, 0.6831], ["O", "4a", 0, 0.4936, 0.863]], "relaxed_in": "r²SCAN", "before_relaxation": {"source": "a calculated one from the Alexandria database", "space_group": "Cmc2_1", "cell": {"a": 3.354, "b": 12.903, "c": 13.184}, "sites": [["K", "4a", 0, 0.0725, 0], ["K", "4a", 0, 0.1689, 0.381], ["Zr", "4a", 0, 0.2237, 0.6485], ["Ti", "4a", 0, 0.4803, 0.2322], ["O", "4a", 0, 0.049, 0.6641], ["O", "4a", 0, 0.2749, 0.0464], ["O", "4a", 0, 0.3172, 0.2466], ["O", "4a", 0, 0.3766, 0.6825], ["O", "4a", 0, 0.4944, 0.8621]]}}, "values": {"formation_energy_eV_per_atom": -2.957, "energy_above_hull_meV_per_atom": 60, "cohesive_energy_eV_per_atom": 5.88, "band_gap_eV": 4.05, "gap_is_direct": true, "least_direct_gap_eV": 4.05, "density_g_per_cm3": 3.59, "volume_Å3_per_atom": 15.28, "magnetic_order": "none", "dimensions_of_bonding": 3, "is_polar": true, "nearest_neighbours_Å": {"Ti–O": 1.72, "Zr–O": 2.0, "K–O": 2.59}, "neighbours": {"K1": "6 O (3 at 2.64, 1 at 2.65 and 2 at 2.97 Å)", "K2": "7 O at 2.59 to 3.12 Å", "Zr": "6 O at 2.00 to 2.23 Å [ZrO₆ octahedron, uneven bonds, angles 73 to 103°]", "Ti": "5 O at 1.72 to 2.09 Å [TiO₅ trigonal bipyramid]", "O1": "2 Ti at 1.92 Å (119° apart), 1 Zr at 2.23 Å and 1 K at 2.64 Å", "O2": "2 Zr at 2.12 Å (103° apart) and 3 K (1 at 2.65 and 2 at 2.81 Å)", "O3": "1 Ti at 2.09 Å, 2 Zr at 2.16 Å and 1 K at 2.59 Å", "O4": "1 Ti at 1.94 Å, 1 Zr at 2.00 Å (Ti–O–Zr 173°) and 4 K (2 at 2.97 and 2 at 3.12 Å)", "O5": "1 Ti at 1.72 Å and 4 K (2 at 2.64 and 2 at 2.67 Å)"}, "shortest_distances_of_other_pairs_Å": {"Zr–Ti": 3.27, "K–K": 3.31, "Zr–Zr": 3.31, "Ti–Ti": 3.31, "K–Ti": 3.5, "K–Zr": 3.54}, "lowest_mixture_of_other_formulas": [{"formula": "K2TiO3", "space_group": "Cmcm", "share_of_atoms": 0.667, "formation_energy_eV_per_atom": -2.655, "structure_is_from": "the Materials Project"}, {"formula": "ZrO2", "space_group": "P2_1/c", "share_of_atoms": 0.333, "formation_energy_eV_per_atom": -3.742, "structure_is_from": "the Materials Project"}], "energy_above_that_mixture_meV_per_atom": 60}, "notes_on_the_results": {"notes": ["Through its 6 O, Zr shares edges with 2 Zr and 2 Ti, and a corner with 1 Ti. Through its 5 O, Ti shares edges with 2 Zr, and corners with 1 Zr and 2 Ti (Ti–O–Ti 119°). That count leaves out K.", "The formation energy is relative to bcc K, ω-Zr (lower in r²SCAN than its usual form), ω-Ti (lower in r²SCAN than its usual form) and O₂ molecules.", "No moments survive from a start with parallel spins.", "The band gap is direct, at a point near k = (0.14, 0, 0). Here k is in the reciprocal axes of the conventional cell."]}, "run_times": {"relaxation_and_ground_state": ["The learned potential PET-MAD, first guess at the structure, which DFT may not use (18 atoms): 23 s on 4 vCPUs (AMD EPYC).", "r²SCAN single point, 2 runs (18 atoms): 16 s (160 k-points) and 22 s (48 k-points, spin-polarised) on 4 vCPUs (AMD EPYC).", "r²SCAN relaxation (18 atoms, 48 k-points, 7 steps): 7 s on 16 vCPUs (AMD EPYC).", "r²SCAN single point with band energies (18 atoms, 48 k-points, bands at 69 k-points): 7 s on 16 vCPUs (AMD EPYC).", "r²SCAN single point with band energies, 2 runs (18 atoms, 48 k-points): 10 s (bands at 15 k-points) and 11 s (bands at 7 k-points) on 4 vCPUs (AMD EPYC).", "Together these used 9.2 vCPU-minutes."]}}